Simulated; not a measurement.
{"formula": "C16H16N2O5S", "space_group": "P2_1", "property": "refractive index and optical absorption", "method": {"name": "r²SCAN+rVV10 by independent particles, moved to HSE06's gap, without excitons, local fields, phonons or spin–orbit coupling", "program": "dft", "known_error": "In our tests on three crystals of molecules or rare-gas atoms the refractive index was 6 to 9% too high, partly because their relaxed cells are denser than the measured ones."}, "notes": ["Local fields, which are strong in a molecule or a molecular ion, would lower the index most along its bonds, and can halve the birefringence, though they hardly changed a carbonate's.", "The onsets rest on HSE06's gap, which is too narrow in such crystals, and leave out excitons, which lower a real edge and so take back much of that error, or reverse it. In our two tests, that gap lay 0.3 and 0.4 eV above the measured edge of absorption.", "The remaining notes are on the crystal's structure and ground state.", "In a crystal of molecules, the gap in r²SCAN+rVV10 was typically 35 to 45% narrower than by G₀W₀ in our tests."], "values": {"refractive_index_at_long_wavelengths": 1.75, "electronic_permittivity": 3.08, "refractive_index_at_589_nm": 1.8, "refractive_index_at_589_nm_by_polarisation": {"at 30° from a": 1.69, "at 39° from c": 1.85, "along b": 1.86}, "birefringence_at_long_wavelengths": 0.142, "birefringence_at_589_nm": 0.166, "abbe_number": 23, "onset_of_direct_absorption_at_1_per_μm_eV": 4.25, "onset_above_band_gap_eV": 0.3, "onset_of_direct_absorption_at_10_per_μm_eV": 4.27, "direct_absorption_at_589_nm_per_μm": 0, "efficiency_of_an_ideal_solar_cell_0.5_μm_thick_by_direct_absorption_percent": 0.0}, "structure": {"cell": {"a": 4.832, "b": 15.389, "c": 10.257, "beta": 98.86}, "sites": [["C", "2a", 0.0138, 0, 0.2648], ["C", "2a", 0.0096, 0.0701, 0.8137], ["C", "2a", 0.0691, 0.9252, 0.7343], ["C", "2a", 0.0695, 0.5503, 0.6346], ["C", "2a", 0.1007, 0.5184, 0.8659], ["C", "2a", 0.1606, 0.9933, 0.8199], ["C", "2a", 0.1769, 0.4338, 0.3556], ["C", "2a", 0.223, 0.9284, 0.2965], ["C", "2a", 0.2371, 0.5786, 0.2764], ["C", "2a", 0.2409, 0.846, 0.7221], ["C", "2a", 0.2649, 0.6163, 0.6617], ["C", "2a", 0.2345, 0.2453, 0.614], ["C", "2a", 0.2902, 0.5859, 0.8958], ["C", "2a", 0.3312, 0.5098, 0.3602], ["C", "2a", 0.3728, 0.6337, 0.7929], ["C", "2a", 0.3937, 0.6615, 0.2783], ["H", "2a", -0.018, 0.5368, 0.533], ["H", "2a", 0.0384, 0.4796, 0.9449], ["H", "2a", 0.08, 0.1239, 0.8785], ["H", "2a", 0.0828, 0.2405, 0.5246], ["H", "2a", 0.1875, 0.8758, 0.2247], ["H", "2a", 0.1418, 0.7759, 0.9707], ["H", "2a", 0.1323, 0.2502, 0.7014], ["H", "2a", 0.2177, 0.9017, 0.3948], ["H", "2a", 0.2465, 0.3801, 0.4204], ["H", "2a", 0.334, 0.6541, 0.5837], ["H", "2a", 0.3513, 0.9863, 0.8898], ["H", "2a", 0.3735, 0.6021, 0.9971], ["H", "2a", 0.4352, 0.9531, 0.2944], ["H", "2a", 0.3704, 0.3014, 0.6093], ["H", "2a", 0.4428, 0.8201, 0.0315], ["H", "2a", 0.477, 0.0163, 0.5706], ["O", "2a", 0.2639, 0.8165, 0.6141], ["O", "2a", 0.2354, 0.2366, 0.272], ["O", "2a", 0.2641, 0.2142, 0.035], ["O", "2a", 0.3393, 0.7188, 0.1966], ["O", "2a", 0.3983, 0.1668, 0.6199], ["N", "2a", 0.2796, 0.824, 0.9566], ["N", "2a", 0.3831, 0.8103, 0.8378], ["S", "2a", 0.4006, 0.2217, 0.1697]], "relaxed_in": "r²SCAN+rVV10", "starting_structure": "a measured one from the Crystallography Open Database"}, "ground_state": {"method": "r²SCAN+rVV10", "program": "dft", "energy_above_hull_meV_per_atom": 250, "magnetic_order": "none"}, "notes_on_the_results": {"notes": ["Every transition is moved up by 0.95 eV, which makes the least direct gap 4.25 eV, as in HSE06. The band gap in HSE06 is 3.95 eV, and without phonons nothing is absorbed between the two.", "The transition across r²SCAN+rVV10's least direct gap, at Γ, is weak: its Kane energy 2|p|²/m is 0.38 eV, as a mean over polarisations. That is summed over the 2 transitions within about 0.03 eV of the lowest. The first transition at that point whose mean Kane energy is 1 eV or more lies 1.00 eV higher. But absorption is strong just above that gap, so the transition across the least direct gap doesn't describe the edge.", "Some polarisation reaches 1 per μm at 4.25 eV, and at 4.52 eV all of them do, a spread of 0.28 eV. The first polarisation lies along b and the last along c, 90° apart.", "Up to 11 eV, the mean ε₂, smoothed by 0.1 eV, has peaks of 1.5 at 4.5 eV, 3.9 at 5.3 eV and 1.1 at 7.8 eV.", "The remaining notes are on the crystal's structure and ground state.", "Its volume ends 5% smaller than in the measured structure from which it began. The calculation leaves out thermal and zero-point expansion."]}, "run_times": {"this_property": ["HSE06 single point with band energies (80 atoms, 8 k-points, bands at 4 k-points): 50 s on 32 vCPUs (Intel Xeon).", "r²SCAN+rVV10 single point with independent-particle optics (80 atoms, 24 k-points, 12-point k-mesh for the optics, 313 bands, k·p interpolation between the k-points): 94 s on 16 vCPUs (Intel Xeon).", "r²SCAN+rVV10 single point with independent-particle optics (80 atoms, 24 k-points, 1 k-point for the optics, 110 empty bands): 86 s on 16 vCPUs (Intel Xeon).", "Together these used 75 vCPU-minutes."]}}